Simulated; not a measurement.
{"formula": "HfZrO4", "space_group": "I4_1/a", "property": "Seebeck coefficient against doping and temperature", "of": {"carriers": "holes"}, "method": {"name": "Boltzmann equation at a constant relaxation time, on r²SCAN's bands with spin–orbit coupling", "program": "The DFT code and BoltzTraP2 26.3.1", "known_error": "In our only tests with gaps over 1 eV in r²SCAN, on three oxides and TiCoSb, whose gaps reach 2.2 eV, it fell short of all 14 measured coefficients, typically by a third."}, "notes": ["BoltzTraP2 interpolated the bands from 332 k-points that symmetry leaves distinct, and misses further points near the edges by about 3 meV.", "Each mass is that of one parabolic band with as many holes and the same conductivity or Seebeck coefficient.", "The values without an axis are for grains of all orientations side by side.", "While one sign of carrier conducts, the coefficient depends on how the relaxation time changes with energy, and not on its length. The second set of values has scattering in proportion to the density of states, which in doped crystals missed measurements by more, nearly always falling short, and sometimes had the wrong sign.", "Doping only moves the Fermi level in the static crystal's bands, which is crude at 10²¹ per cm³. Phonon drag and polarons are left out, and whether the crystal can be so doped or so heated isn't calculated.", "The remaining notes are on the crystal's structure and ground state.", "The gap in r²SCAN is typically 20 to 30% too narrow, by our tests."], "caution": "Some of these results are doubtful; see the notes after them.", "values": {"net_doping_per_cm3": [1e+18, 1e+19, 1e+20, 1e+21], "seebeck_coefficient_microvolt_per_K": {"300 K": [783, 584, 387, 198], "600 K": [865, 667, 468, 273], "900 K": [905, 706, 508, 311]}, "seebeck_coefficient_with_scattering_by_density_of_states_microvolt_per_K": {"300 K": [718, 520, 324, 150], "600 K": [824, 626, 428, 237], "900 K": [877, 679, 480, 285]}, "seebeck_coefficient_by_axis_microvolt_per_K": {"a": {"300 K": [792, 594, 397, 209], "600 K": [876, 678, 479, 283], "900 K": [914, 715, 517, 319]}, "c": {"300 K": [776, 577, 380, 190], "600 K": [855, 657, 459, 263], "900 K": [896, 698, 500, 302]}}, "conductivity_over_relaxation_time_1e18_per_ohm_m_s": {"300 K": [0.014, 0.14, 1.4, 13], "600 K": [0.012, 0.12, 1.2, 12], "900 K": [0.011, 0.11, 1.1, 10]}, "conductivity_over_relaxation_time_by_axis_1e18_per_ohm_m_s": {"a": {"300 K": [0.009, 0.089, 0.89, 8.7], "600 K": [0.0083, 0.083, 0.82, 8.2], "900 K": [0.0077, 0.077, 0.77, 7.6]}, "c": {"300 K": [0.024, 0.24, 2.4, 22], "600 K": [0.019, 0.19, 1.9, 18], "900 K": [0.016, 0.16, 1.6, 16]}}, "fermi_level_below_the_valence_band_top_eV": {"300 K": [-0.17, -0.11, -0.05, 0.02], "600 K": [-0.4, -0.28, -0.16, -0.03], "900 K": [-0.65, -0.47, -0.29, -0.1]}, "conductivity_mass_in_electron_masses": {"300 K": [2.0, 2.0, 2.0, 2.1], "600 K": [2.4, 2.4, 2.4, 2.4], "900 K": [2.7, 2.7, 2.7, 2.7]}, "seebeck_mass_in_electron_masses": {"300 K": [9.4, 9.4, 9.4, 9.5], "600 K": [8.9, 8.9, 8.9, 8.8], "900 K": [8.0, 8.1, 8.0, 8.0]}, "highest_power_factor_over_relaxation_time_1e10_W_per_m_K2_s": {"300 K": 52, "600 K": 86, "900 K": 100}, "doping_at_that_power_factor_per_cm3": {"300 K": 1e+21, "600 K": 1e+21, "900 K": 1e+21}, "seebeck_coefficient_at_that_power_factor_microvolt_per_K": {"300 K": 198, "600 K": 273, "900 K": 311}, "gap_of_these_bands_eV": 4.87}, "structure": {"origin_choice": 2, "cell": {"a": 5.076, "c": 10.43}, "sites": [["Hf", "4a", 0, 0.25, 0.125], ["Zr", "4b", 0, 0.25, 0.625], ["O", "16f", 0.2486, -0.0012, 0.7768]], "relaxed_in": "r²SCAN", "starting_structure": "a calculated one from the Materials Project"}, "ground_state": {"method": "r²SCAN", "program": "dft", "energy_above_hull_meV_per_atom": 38, "magnetic_order": "none"}, "notes_on_the_results": {"notes": ["The bands have a gap of 4.87 eV, against a gap of 4.87 eV without spin–orbit coupling.", "Within 0.3 eV of their top, the valence bands have maxima at a point near k = (0.45, 0, 0) (4 valleys), at the zone-boundary point k = (0, 0, 1) (one valley, shared by 2 bands, 0.01 eV lower), at Γ (one valley, shared by 2 bands, 0.04 eV lower), at Γ (one valley, shared by 2 bands, 0.07 eV lower) and further off at other points. Here k is in the reciprocal axes of the conventional cell. Valleys with a barrier of under 15 meV between them count as one.", "The highest power factor is sought among the dopings of 10¹⁷ to 10²¹ per cm³ that give the coefficient the carriers' own sign, and leave the Fermi level within 0.5 eV of the gap. At 300, 600 and 900 K it is still rising at one of those limits."]}, "run_times": {"this_property": ["r²SCAN+SOC single point with band energies, 3 runs (12 atoms, 75 k-points): from 12 s (bands at 49 k-points) to 27 s (bands at 275 k-points) on 16 vCPUs (AMD EPYC), summing to 51 s.", "BoltzTraP2, band interpolation and Boltzmann transport (12 atoms, 16 bands, 332 irreducible k-points): 11 s on 4 vCPUs (AMD EPYC).", "BoltzTraP2, band interpolation and search for valleys (12 atoms, 16 bands, 332 irreducible k-points): 5 s on 4 vCPUs (AMD EPYC).", "Together these used 15 vCPU-minutes."]}}